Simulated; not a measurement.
{"formula": "BaMgPdAg", "space_group": "R3m", "property": "electric field gradients and quadrupole couplings", "method": {"name": "r²SCAN", "program": "our DFT code", "known_error": "In our tests on 74 crystals, 83 quadrupole couplings of various elements lay typically 10% from the measured ones, and within 25% four times in five, though small ones can be far off."}, "notes": ["The gradients are for atoms at rest. Vzz is the tensor's principal value of largest size. A coupling is the size of eQVzz/h, for the isotope's tabulated quadrupole moment Q (Stone, IAEA, INDC(NDS)-0833, 2021).", "The gradient at Pd is what is left of large parts that cancel. In our repeats of gradients over 0.3 × 10²¹ V/m² that passed our other checks, our DFT code's and VASP's sizes differed by over a quarter at 3 of 36 sites of Pd and 12 of 55 of Pt."], "caution": "Some of these results are doubtful; see the notes after them.", "structure": {"cell": {"a": 4.684, "c": 16.92}, "sites": [["Ba", "3a", 0, 0, 0], ["Mg", "3a", 0, 0, 0.4921], ["Pd", "3a", 0, 0, 0.8053], ["Ag", "3a", 0, 0, 0.1974]], "relaxed_in": "r²SCAN", "starting_structure": "a calculated one from the Alexandria database"}, "values": {"sites": {"Ba": {"Vzz_1e21_V_per_m2": -9.24, "asymmetry": 0.0, "isotope": "137Ba", "quadrupole_coupling_size_MHz": 52.7, "highest_NQR_line_MHz": 26.4}, "Mg": {"Vzz_1e21_V_per_m2": 2.52, "asymmetry": 0.0, "Vzz_axis": "along c", "isotope": "25Mg", "quadrupole_coupling_size_MHz": 12.1, "highest_NQR_line_MHz": 3.63}, "Pd": {"Vzz_1e21_V_per_m2": 5.41, "asymmetry": 0.0, "isotope": "105Pd", "quadrupole_coupling_size_MHz": 86.3, "highest_NQR_line_MHz": 25.9}, "Ag": {"Vzz_1e21_V_per_m2": 8.99, "asymmetry": 0.0}}}, "ground_state": {"method": "r²SCAN", "program": "our DFT code", "energy_above_hull_meV_per_atom": 59, "magnetic_order": "none"}, "notes_on_the_results": {"notes": ["At Ba, Pd and Ag, a coarser mesh of k-points may change the gradient by up to a quarter, or by 0.04 × 10²¹ V/m² where it is small."]}, "run_times": {"this_property": ["Our DFT code, r²SCAN single point with electric field gradients, 2 runs (4 atoms): 18 s (4,500 k-points) and 30 s (12,348 k-points) on 16 vCPUs (AMD EPYC)."]}}